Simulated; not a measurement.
{"formula": "Pu2Pt", "space_group": "Pnma", "property": "a calculation that gave no result", "of": {"calculation": "small strains"}, "method": {"name": "small strains, for the crystal as relaxed in r²SCAN", "program": "The DFT code for the ground state"}, "notes": ["The remaining notes are on the crystal's structure and ground state.", "One compound that might be among its lowest competing phases, Pu₃₁Pt₂₀ (space group I4/mcm, with 102 atoms in its primitive cell), went uncalculated, so the energy above the hull may be too low.", "A partly filled 5f shell has several states in r²SCAN, and a calculation can end in one that is up to 0.1 eV per atom above the lowest, with another gap and another ranking of the magnetic orders. In our tests, r²SCAN's volumes for metals with moments on plutonium ran from 6% too small to 10% too large.", "The ground state's moments on plutonium are the spins alone, without the orbital moments that spin–orbit coupling brings. The real moments on plutonium, and their order, may be quite different, and in many such metals they vanish.", "DFT can miss strong correlation in the 5f bands of plutonium, so the real states at the Fermi level may be quite different.", "r²SCAN can give a metal moments that are too large, or that the real one lacks, and can choose the wrong order."], "caution": "The crystal's structure or ground state is in some doubt; see the notes after the results.", "structure": {"cell": {"a": 7.764, "b": 4.337, "c": 9.082}, "sites": [["Pu", "4c", 0.034, 0.25, 0.1715], ["Pu", "4c", 0.1417, 0.25, 0.5599], ["Pt", "4c", 0.2296, 0.25, 0.8753]], "relaxed_in": "r²SCAN", "starting_structure": "a calculated one from the Open Quantum Materials Database"}, "ground_state": {"method": "r²SCAN", "program": "dft", "energy_above_hull_meV_per_atom": 17, "magnetic_order": "ferromagnetic"}, "notes_on_the_results": {"notes": ["A strained cell's electrons did not reach self-consistency.", "The remaining notes are on the crystal's structure and ground state.", "Spin–orbit coupling takes the ground state's density of states at the Fermi level from 1.46 to 2.10 per eV per atom. So large a change may come from a sharp peak, and is then unreliable."]}, "run_times": {"this_calculation": ["r²SCAN relaxation in a fixed cell for the elastic constants, 3 runs (12 atoms, 840 k-points, spin-polarised): from 38 min to 56 min (both of those: 5 steps) on 16 vCPUs (AMD EPYC), summing to 2.2 h.", "r²SCAN relaxation in a fixed cell for the elastic constants, with its SCF unconverged, 10 runs (12 atoms, 840 k-points, spin-polarised): 15 to 44 min each on 16 vCPUs (AMD EPYC), summing to 4.2 h.", "Together these used 103 vCPU-hours."]}}